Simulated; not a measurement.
{"material": "GaN with Sc on 58.3% of the cation sites, stress-free", "series": ["GaN with n Sc on cation sites, in a cell of 48 formula units, stress-free: the number n changes"], "method": "Plane-wave PAW DFT in our DFT code, with static nuclei, in a neutral periodic cell of 48 formula units, Sc28Ga20N48. Structures were searched with the learned potential PET-MAD, which also proposed the steps, and relaxed on r²SCAN+rVV10's forces at the k-point (¼, ¼, ¼). Values in r²SCAN, PBEsol and LDA are each relaxed again in that functional, on its own lattice, and HSE06's are single points on the r²SCAN+rVV10 structures. Energies, gaps and charges are taken on four k-points that include Γ, after a search for lower electronic states, which also tries spin in the main method, and in the others if the gap is narrow. A gap is between the last filled and the first empty level there, a defect's included. The smooth cutoff is centred at 570 eV, or 510 eV in HSE06. The cell's size and c/a are free, and it keeps its hexagonal or cubic shape. The cations are in one fixed quasi-random arrangement. Coordinations are Hoppe's effective ones, with their weighted bond lengths. The layered structure is the wurtzite's own cell, relaxed with each column's mean buckling held at zero, so it needn't be a minimum. Rock salt and zinc blende have a quasi-random arrangement of their own. Two cells' levels are lined up by the mean electrostatic potential at their N atoms. There is no vibrational, surface or interface energy.", "known_errors": ["The checks against measurements give mean differences, for r²SCAN+rVV10 unless another method is named. Our marks were set beforehand. A value's is in brackets, and changes between compositions or stresses have to be within 50% of their size, with 80% going the right way.", "The lattice constant a, against AlScN and GaScN films: 0.8% off on 13 values (mark 1%); the changes are 31% off; 9 of 9 go the right way. This met our marks.", "The ratio c/a, against AlScN, AlBN, GaScN and ZnMgO films: 0.9% off on 20 values (mark 1.5%); the changes are 33% off; 12 of 12 go the right way. This met our marks.", "The HSE06 gap, against AlScN, AlBN, AlYN and ZnMgO films: 12% off on 13 values (mark 10%); the changes are 39% off; 7 of 8 go the right way. This missed our marks.", "The dopant's share past which rock salt is lower than wurtzite, against where it first appears in films: 33% off on 4 values (mark 25%). This missed our marks. It's 49% against 35 to 40% in AlScN, 37% against 58% in ZnMgO, and 19% against 30% in AlCrN.", "Other dopants weren't checked, nor the effects of vacancies or strain.", "VASP's r²SCAN+rVV10 differs by 1% on 7 energies (of 339 meV per formula unit on average).", "In undoped crystals, on 33 energies (of 350 meV per formula unit on average), the differences from the RPA are 3% for r²SCAN+rVV10, 5% for r²SCAN, 9% for PBEsol, 6% for LDA and 4% for HSE06.", "A doped cell's stress-free phases are searched twice, the second time harder. So a lower form may remain.", "Another quasi-random arrangement of the dopants changed 36 energies between phases by 5% on average, and 27 meV per formula unit at most."], "energy_over_the_wurtzite_phase_meV_per_formula_unit": {"layered hexagonal (held flat)": {"r²SCAN+rVV10": 31.8, "r²SCAN": 40.6, "PBEsol": 20.9, "LDA": 17.4, "HSE06": 36.2, "methods_agree_on_the_sign": "yes"}, "rock salt": {"r²SCAN+rVV10": 30.3, "r²SCAN": 83.0, "PBEsol": 20.1, "LDA": -0.5, "HSE06": 82.9, "methods_agree_on_the_sign": "too close to tell"}, "zinc blende": {"r²SCAN+rVV10": 125.6, "r²SCAN": 119.3, "PBEsol": 120.9, "LDA": 132.2, "HSE06": 121.9, "methods_agree_on_the_sign": "yes"}}, "lowest_of_these": {"r²SCAN+rVV10": "wurtzite", "r²SCAN": "wurtzite", "PBEsol": "wurtzite", "LDA": "rock salt or wurtzite (within 2 meV)", "HSE06": "wurtzite"}, "changes": {"from": "GaN, stress-free", "the layered hexagonal (held flat) phase's energy over the wurtzite phase's, in meV per formula unit": {"r²SCAN+rVV10": -458.4, "r²SCAN": -454.8, "PBEsol": -447.2, "LDA": -469.6, "HSE06": -453.5, "methods_agree_on_the_sign": "yes"}, "the rock salt phase's energy over the wurtzite phase's, in meV per formula unit": {"r²SCAN+rVV10": -861.0, "r²SCAN": -864.1, "PBEsol": -840.4, "LDA": -881.1, "HSE06": -872.2, "methods_agree_on_the_sign": "yes"}, "the zinc blende phase's energy over the wurtzite phase's, in meV per formula unit": {"r²SCAN+rVV10": 111.9, "r²SCAN": 105.3, "PBEsol": 109.3, "LDA": 121.4, "HSE06": 103.0, "methods_agree_on_the_sign": "yes"}, "the wurtzite phase's gap, in eV": {"r²SCAN+rVV10": 0.35, "r²SCAN": 0.59, "PBEsol": 0.27, "LDA": -0.24, "HSE06": 0.24, "methods_agree_on_the_sign": "no"}, "the wurtzite phase's last filled and first empty levels, in eV": {"HSE06": [-0.49, -0.26]}}, "phases": {"wurtzite": {"search": "PET-MAD relaxed 51 starts, of which 51 kept this phase, and r²SCAN+rVV10 refined 2.", "r²SCAN+rVV10": {"a_A": 3.463, "c_A": 4.884, "c_over_a": 1.41, "mean_u": 0.4246, "least_and_most_buckling_of_a_column_A": [0.25, 0.5], "volume_per_cation_site_A3": 25.35, "by_element": {"Sc": {"coordination": 4.1, "bond_A": 2.103, "bader_charge_e": 1.89}, "Ga": {"coordination": 4.0, "bond_A": 1.972, "bader_charge_e": 1.63}, "N": {"coordination": 3.9, "bond_A": 2.039, "bader_charge_e": -1.78}}}, "r²SCAN": {"a_A": 3.45, "c_A": 4.981}, "PBEsol": {"a_A": 3.471, "c_A": 4.817}, "LDA": {"a_A": 3.455, "c_A": 4.71}, "gap_eV": {"r²SCAN+rVV10": 2.72, "r²SCAN": 2.95, "PBEsol": 2.16, "LDA": 1.89, "HSE06": 3.5}}, "layered hexagonal (held flat)": {"r²SCAN+rVV10": {"a_A": 3.553, "c_A": 4.499, "c_over_a": 1.267, "mean_u": 0.5, "least_and_most_buckling_of_a_column_A": [0.0, 0.0], "volume_per_cation_site_A3": 24.59, "by_element": {"Sc": {"coordination": 4.8, "bond_A": 2.141, "bader_charge_e": 1.89}, "Ga": {"coordination": 4.3, "bond_A": 2.033, "bader_charge_e": 1.65}, "N": {"coordination": 4.5, "bond_A": 2.094, "bader_charge_e": -1.79}}}, "r²SCAN": {"a_A": 3.558, "c_A": 4.513}, "PBEsol": {"a_A": 3.55, "c_A": 4.482}, "LDA": {"a_A": 3.521, "c_A": 4.437}, "gap_eV": {"r²SCAN+rVV10": 1.7, "r²SCAN": 1.71, "PBEsol": 1.29, "LDA": 1.23, "HSE06": 2.48}, "last_filled_and_first_empty_levels'_shifts_from_the_wurtzite_phase_eV": {"HSE06": [0.58, -0.44]}}, "rock salt": {"search": "PET-MAD relaxed 51 starts, of which 51 kept this phase, and r²SCAN+rVV10 refined 2.", "r²SCAN+rVV10": {"a_A": 4.386, "volume_per_cation_site_A3": 21.09, "by_element": {"Ga": {"coordination": 5.9, "bond_A": 2.162, "bader_charge_e": 1.67}, "Sc": {"coordination": 6.0, "bond_A": 2.21, "bader_charge_e": 1.91}, "N": {"coordination": 5.9, "bond_A": 2.189, "bader_charge_e": -1.81}}}, "r²SCAN": {"a_A": 4.394}, "PBEsol": {"a_A": 4.377}, "LDA": {"a_A": 4.339}, "gap_eV": {"r²SCAN+rVV10": 1.46, "r²SCAN": 1.48, "PBEsol": 1.01, "LDA": 0.95, "HSE06": 2.21}, "last_filled_and_first_empty_levels'_shifts_from_the_wurtzite_phase_eV": {"HSE06": [0.43, -0.85]}}, "zinc blende": {"search": "PET-MAD relaxed 51 starts, of which 51 kept this phase, and r²SCAN+rVV10 refined 2.", "r²SCAN+rVV10": {"a_A": 4.709, "volume_per_cation_site_A3": 26.1, "by_element": {"Ga": {"coordination": 4.0, "bond_A": 1.977, "bader_charge_e": 1.6}, "Sc": {"coordination": 4.0, "bond_A": 2.085, "bader_charge_e": 1.87}, "N": {"coordination": 3.9, "bond_A": 2.033, "bader_charge_e": -1.76}}}, "r²SCAN": {"a_A": 4.718}, "PBEsol": {"a_A": 4.701}, "LDA": {"a_A": 4.659}, "gap_eV": {"r²SCAN+rVV10": 3.06, "r²SCAN": 3.09, "PBEsol": 2.66, "LDA": 2.63, "HSE06": 3.87}, "last_filled_and_first_empty_levels'_shifts_from_the_wurtzite_phase_eV": {"HSE06": [-0.69, -0.32]}}}, "r²SCAN+rVV10_structure_of_the_wurtzite_phase": {"cell_A": [[10.388, 0.0, 0.0], [0.0, 11.995, 0.0], [0.0, 0.0, 9.767]], "fractional_positions": {"Sc": "0.9951 0.0052 0.9837; 0.9952 0.1626 0.2484; 0.1622 0.4148 0.2361; 0.9954 0.4984 0.9878; 0.1639 0.7483 0.0011; 0.1588 0.9200 0.2487; 0.9941 0.4931 0.5034; 0.1548 0.7492 0.4911; 0.1661 0.9178 0.7416; 0.3362 0.0024 0.0012; 0.5023 0.2545 0.9853; 0.3363 0.1748 0.2562; 0.3402 0.0003 0.4912; 0.3277 0.1687 0.7378; 0.5082 0.4189 0.7338; 0.3400 0.4959 0.9962; 0.5019 0.7513 0.9858; 0.3382 0.6676 0.2533; 0.3269 0.4894 0.4929; 0.5137 0.7551 0.5039; 0.3298 0.6640 0.7380; 0.6734 0.9976 0.9931; 0.6652 0.1635 0.2449; 0.8309 0.4138 0.2385; 0.8400 0.7516 0.9888; 0.6722 0.6729 0.2358; 0.6743 0.5008 0.4853; 0.8329 0.9174 0.7283", "Ga": "0.1639 0.2472 0.0066; 0.9989 0.0100 0.5148; 0.1559 0.2520 0.5081; 0.9931 0.1805 0.7602; 0.1608 0.4120 0.7647; 0.9925 0.6690 0.2569; 0.9971 0.6598 0.7527; 0.4998 0.4104 0.2665; 0.5084 0.2439 0.5180; 0.5113 0.9182 0.2573; 0.5054 0.9207 0.7546; 0.8327 0.2523 0.0086; 0.6698 0.0073 0.5100; 0.8310 0.2476 0.5081; 0.6737 0.1679 0.7634; 0.8264 0.4152 0.7631; 0.6609 0.4950 0.0159; 0.8348 0.9142 0.2637; 0.8319 0.7479 0.5107; 0.6757 0.6591 0.7641", "N": "0.9860 0.9948 0.2005; 0.1641 0.2443 0.2059; 0.9951 0.1667 0.4631; 0.1585 0.4062 0.4500; 0.0008 0.0188 0.7204; 0.1498 0.2577 0.7072; 0.9961 0.1824 0.9608; 0.1673 0.4073 0.9712; 0.9952 0.5111 0.2059; 0.1594 0.7465 0.2264; 0.9834 0.6653 0.4587; 0.1550 0.9247 0.4712; 0.9958 0.4929 0.7263; 0.1534 0.7446 0.7096; 0.0026 0.6640 0.9508; 0.1673 0.9182 0.9638; 0.3439 0.0000 0.2264; 0.5014 0.2592 0.2018; 0.3333 0.1759 0.4799; 0.5033 0.4037 0.4770; 0.3428 0.9947 0.7098; 0.5117 0.2440 0.7234; 0.3235 0.1719 0.9561; 0.5116 0.4229 0.9463; 0.3433 0.4944 0.2229; 0.5006 0.7607 0.2095; 0.3371 0.6667 0.4753; 0.5187 0.9244 0.4593; 0.3202 0.4903 0.7147; 0.5160 0.7510 0.7243; 0.3322 0.6645 0.9601; 0.5023 0.9204 0.9528; 0.6742 0.9891 0.2082; 0.8311 0.2469 0.2057; 0.6683 0.1660 0.4617; 0.8340 0.4023 0.4518; 0.6613 0.0090 0.7129; 0.8287 0.2540 0.7096; 0.6784 0.1698 0.9654; 0.8184 0.4121 0.9688; 0.6534 0.4965 0.2234; 0.8453 0.7593 0.2033; 0.6789 0.6743 0.4491; 0.8362 0.9201 0.4754; 0.6818 0.5057 0.7010; 0.8344 0.7381 0.7142; 0.6720 0.6535 0.9722; 0.8349 0.9158 0.9366"}}, "run_times": ["one phase's search with PET-MAD, and its r²SCAN+rVV10 relaxations in our DFT code, 3 runs (96 atoms): 149 to 185 s each on 4 vCPUs (AMD EPYC).", "one phase's search with PET-MAD, and its r²SCAN+rVV10 relaxations in our DFT code, 3 runs (96 atoms): 165 to 221 s each on 8 vCPUs (AMD EPYC).", "one route's r²SCAN+rVV10 relaxations and elastic bands in our DFT code, with starts and steps from PET-MAD (96 atoms): 904 s on 4 vCPUs (AMD EPYC).", "r²SCAN+rVV10 single points in our DFT code, with a search for lower electronic states and Bader charges (96 atoms): 672 s on 8 vCPUs (AMD EPYC).", "the phases, bands and saddle relaxed again in r²SCAN, in our DFT code, with steps from PET-MAD (96 atoms): 889 s on 4 vCPUs (AMD EPYC).", "r²SCAN single points in our DFT code, with a search for lower electronic states (96 atoms): 331 s on 8 vCPUs (AMD EPYC).", "the phases, bands and saddle relaxed again in PBEsol, in our DFT code, with steps from PET-MAD (96 atoms): 662 s on 4 vCPUs (AMD EPYC).", "PBEsol single points in our DFT code, with a search for lower electronic states (96 atoms): 74 s on 8 vCPUs (AMD EPYC).", "the phases, bands and saddle relaxed again in LDA, in our DFT code, with steps from PET-MAD (96 atoms): 710 s on 4 vCPUs (AMD EPYC).", "LDA single points in our DFT code, with a search for lower electronic states (96 atoms): 68 s on 8 vCPUs (AMD EPYC).", "HSE06 single points in our DFT code, with a search for lower electronic states (96 atoms): 51 s on one H200."]}